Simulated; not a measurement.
{"material": "amorphous Sc₀.₇Ta₀.₃O₁.₈ on Si", "family": "amorphous insulators on silicon, germanium and other cubic channels", "design": {"channel": "Si", "host": "Sc", "guest": "Ta", "share": 0.3, "nitrogen": 0}, "what": "one periodic stack of amorphous Sc₀.₇Ta₀.₃O₁.₈ and Si(001), with two interfaces", "formula": "Sc28Ta12O88Si88", "method": "A stack is periodic, with two abrupt interfaces on Si(001), and has no native oxide, interlayer, hydrogen or fixed charge. The insulator has just enough extra anions to take the electrons of the faces' cut bonds. The insulator was melted and quenched between the faces by the learned potential PET-MAD, with every mass set to 25 u, under restraints that keep the channel whole, its back bonds free of anions, the anions apart and the film unpolarised. Then r²SCAN relaxed it for up to about eight steps at one k-point, with the channel's inner planes held, and lined up the two sides by the potentials at their atoms. The insulator's edges are medians over 6 cells of the glass alone, which PET-MAD quenched and r²SCAN relaxed. They are from PBE0 with 1/ε∞ of exact exchange, in one snapshot of PET-MAD's zero-point and 300 K vibrations. The channel's edges are HSE06's at r²SCAN's lattice, with the valence edge raised as spin–orbit coupling raises r²SCAN's. The code is our DFT code, but for the channel's lattice and spin–orbit shift and the glass's ε∞, which are VASP's.", "check_against_measurements": {"summary": "This method failed its check, against internal photoemission from one group on 12 channels and photoemission from seven groups on silicon. Between channels, a change in the insulator's conduction edge over the channel's valence edge was 0.68 eV off (root mean square), where 0.5 was allowed and predicting no change gives 0.70. A change of insulator was 0.69 eV off for electrons, against 0.64, and 0.87 for holes, against 0.92. Without silica, both were about twice as far off as predicting no change. Against internal photoemission, the conduction edges of insulators other than silica lay 0.5 eV too low on silicon, on average, and 0.5 eV too high on germanium. Barriers for holes were 0.7 eV too high on average, and Al₂O₃'s and HfO₂'s on silicon 0.9 to 2.3 eV too high. Nine of the alloy channels weren't compared, SiGe among them. The channel's gap, which the barrier for electrons subtracts, is unchecked, as are the density, the permittivity and the bonds.", "properties": {}}, "caveats": ["The potential feels no long-range field, and it sets where the ions near the interface end up, and so the interface's dipole. Melting eight pairs again in r²SCAN moved their mean barriers by up to 0.7 eV, and the standard errors leave that out.", "A stack has a gap if r²SCAN gives it over 0.3 eV at its one k-point. The others are averaged in, and the mean is unsound if they are the majority.", "By our own rule, a cell is partly crystallised if its cations' strongest Bragg peak is over half a perfect crystal's. Glassy ones have 0.15 to 0.4 of it, and some lie between.", "The hybrid's gaps of these glasses can miss those of real films by about 2 eV either way. Silica's is 9.9 eV against a measured 8.9 (Afanas'ev and Stesmans, 2000)."], "against_photoemission": "This very pair wasn't compared. In the check's Sc₂O₃ on Si, the insulator's conduction edge over the channel's valence edge is 0.33 eV below one group's measured value, and the barrier for holes is 0.51 eV above what follows from that group's gap of the insulator. This design may miss by another amount.", "this_stack": {"electron_barrier_ev": 1.515, "hole_barrier_ev": 3.221, "r2scan_gap_at_one_k_point_ev": 1.255}, "mean_of_all_stacks": {"electron_barrier_ev": 1.297, "hole_barrier_ev": 3.435, "percent_with_a_gap": 100.0}, "partly_crystallised": false, "strongest_bragg_peak_of_the_cations": 0.349, "mean_atom_of_the_channel_faces": {"bonds_to_insulator_anions": 2.0, "bonds_to_insulator_cations": 0.0, "bonds_along_the_face": 0.0, "share_with_under_four_bonds": 0.0}, "largest_force_left_ev_angstrom": 0.122, "quench_ps": 13.8, "structure_from_learned_potential": {"lattice_angstrom": [[10.88, 0.0, 0.0], [0.0, 10.88, 0.0], [0.0, 0.0, 30.364]], "sites_fractional": [["Si", 0.0087, 0.0149, 0.4455], ["Si", 0.2282, 0.2184, 0.4527], ["Si", 0.0347, 0.5335, 0.4467], ["Si", 0.2402, 0.7339, 0.442], ["Si", 0.5153, 0.038, 0.452], ["Si", 0.7271, 0.2446, 0.4496], ["Si", 0.5286, 0.5176, 0.4521], ["Si", 0.7312, 0.7357, 0.4514], ["Si", 0.1315, 0.3743, 0.4068], ["Si", 0.3721, 0.1277, 0.4038], ["Si", 0.1247, 0.8775, 0.4014], ["Si", 0.3816, 0.6166, 0.4035], ["Si", 0.6271, 0.3821, 0.4023], ["Si", 0.872, 0.134, 0.4045], ["Si", 0.6208, 0.8811, 0.4087], ["Si", 0.8769, 0.6311, 0.4053], ["Si", 0.0011, 0.2546, 0.3599], ["Si", 0.2522, 0.0007, 0.3579], ["Si", 0.9987, 0.7523, 0.3581], ["Si", 0.2532, 0.4961, 0.359], ["Si", 0.4989, 0.2543, 0.359], ["Si", 0.7491, 0.0009, 0.3607], ["Si", 0.5013, 0.7527, 0.3604], ["Si", 0.7552, 0.5033, 0.3587], ["Si", 0.125, 0.125, 0.3135], ["Si", 0.375, 0.375, 0.3135], ["Si", 0.125, 0.625, 0.3135], ["Si", 0.375, 0.875, 0.3135], ["Si", 0.625, 0.125, 0.3135], ["Si", 0.875, 0.375, 0.3135], ["Si", 0.625, 0.625, 0.3135], ["Si", 0.875, 0.875, 0.3135], ["Si", 0.0, 0.0, 0.2687], ["Si", 0.25, 0.25, 0.2687], ["Si", 0.0, 0.5, 0.2687], ["Si", 0.25, 0.75, 0.2687], ["Si", 0.5, 0.0, 0.2687], ["Si", 0.75, 0.25, 0.2687], ["Si", 0.5, 0.5, 0.2687], ["Si", 0.75, 0.75, 0.2687], ["Si", 0.125, 0.375, 0.2239], ["Si", 0.375, 0.125, 0.2239], ["Si", 0.125, 0.875, 0.2239], ["Si", 0.375, 0.625, 0.2239], ["Si", 0.625, 0.375, 0.2239], ["Si", 0.875, 0.125, 0.2239], ["Si", 0.625, 0.875, 0.2239], ["Si", 0.875, 0.625, 0.2239], ["Si", 0.0, 0.25, 0.1792], ["Si", 0.25, 0.0, 0.1792], ["Si", 0.0, 0.75, 0.1792], ["Si", 0.25, 0.5, 0.1792], ["Si", 0.5, 0.25, 0.1792], ["Si", 0.75, 0.0, 0.1792], ["Si", 0.5, 0.75, 0.1792], ["Si", 0.75, 0.5, 0.1792], ["Si", 0.125, 0.125, 0.1344], ["Si", 0.375, 0.375, 0.1344], ["Si", 0.125, 0.625, 0.1344], ["Si", 0.375, 0.875, 0.1344], ["Si", 0.625, 0.125, 0.1344], ["Si", 0.875, 0.375, 0.1344], ["Si", 0.625, 0.625, 0.1344], ["Si", 0.875, 0.875, 0.1344], ["Si", 0.9943, 0.0082, 0.0892], ["Si", 0.2501, 0.2461, 0.0904], ["Si", 0.0001, 0.4981, 0.088], ["Si", 0.2495, 0.7484, 0.0876], ["Si", 0.5005, 0.9976, 0.0869], ["Si", 0.7501, 0.2495, 0.0868], ["Si", 0.4949, 0.5025, 0.0889], ["Si", 0.7418, 0.7546, 0.0891], ["Si", 0.1226, 0.3609, 0.0442], ["Si", 0.368, 0.1196, 0.0438], ["Si", 0.1169, 0.8774, 0.0472], ["Si", 0.3751, 0.6255, 0.0397], ["Si", 0.6112, 0.3688, 0.0446], ["Si", 0.8772, 0.1309, 0.0381], ["Si", 0.6193, 0.873, 0.038], ["Si", 0.864, 0.6236, 0.0467], ["Si", 0.0321, 0.2263, 0.988], ["Si", 0.2268, 0.0076, 0.0], ["Si", 0.9642, 0.7771, 0.0063], ["Si", 0.2685, 0.4651, 0.0034], ["Si", 0.4691, 0.26, 0.9972], ["Si", 0.7664, 0.9858, 0.9954], ["Si", 0.5179, 0.7225, 0.9885], ["Si", 0.7196, 0.5128, 0.0039], ["O", 0.8683, 0.3457, 0.8568], ["Sc", 0.0054, 0.4486, 0.6451], ["O", 0.4829, 0.4009, 0.7399], ["O", 0.5203, 0.7929, 0.5589], ["O", 0.1789, 0.8168, 0.7371], ["O", 0.441, 0.9437, 0.7891], ["O", 0.9262, 0.5374, 0.906], ["Sc", 0.3623, 0.0791, 0.7207], ["Ta", 0.8442, 0.2548, 0.6973], ["O", 0.0183, 0.2761, 0.9377], ["Sc", 0.6254, 0.9181, 0.6033], ["O", 0.4715, 0.7531, 0.9383], ["Sc", 0.6377, 0.1403, 0.9035], ["O", 0.5024, 0.0575, 0.6005], ["Ta", 0.8408, 0.7354, 0.6514], ["O", 0.2664, 0.7857, 0.5746], ["Ta", 0.0783, 0.5893, 0.9243], ["O", 0.3918, 0.736, 0.7587], ["Sc", 0.1614, 0.188, 0.6529], ["Sc", 0.6125, 0.3805, 0.5481], ["Ta", 0.7705, 0.4386, 0.9009], ["O", 0.1858, 0.3927, 0.6541], ["O", 0.1382, 0.6375, 0.4651], ["Sc", 0.6136, 0.9673, 0.8197], ["O", 0.1755, 0.768, 0.6518], ["Sc", 0.5536, 0.6866, 0.8715], ["O", 0.2647, 0.5302, 0.5674], ["O", 0.1113, 0.1194, 0.4647], ["O", 0.7472, 0.1466, 0.7497], ["O", 0.4276, 0.6861, 0.6459], ["O", 0.4615, 0.2953, 0.5777], ["O", 0.7518, 0.3102, 0.4964], ["Sc", 0.3124, 0.3709, 0.7032], ["O", 0.0025, 0.4825, 0.5808], ["O", 0.5435, 0.106, 0.7063], ["O", 0.2691, 0.9444, 0.8535], ["Sc", 0.8838, 0.8846, 0.5445], ["O", 0.7048, 0.2723, 0.5935], ["Sc", 0.3516, 0.1062, 0.8301], ["O", 0.181, 0.7123, 0.8131], ["O", 0.7677, 0.7691, 0.5902], ["O", 0.8755, 0.8118, 0.7071], ["O", 0.9321, 0.27, 0.7544], ["O", 0.9636, 0.8643, 0.6329], ["O", 0.181, 0.5, 0.9613], ["O", 0.6913, 0.5746, 0.8864], ["O", 0.4561, 0.0294, 0.5017], ["O", 0.7181, 0.0471, 0.9507], ["Ta", 0.2682, 0.5872, 0.8474], ["Ta", 0.1294, 0.8884, 0.5979], ["Sc", 0.5475, 0.8335, 0.7242], ["O", 0.547, 0.553, 0.5887], ["O", 0.2435, 0.0038, 0.5563], ["O", 0.7757, 0.7723, 0.501], ["Ta", 0.2903, 0.7396, 0.6961], ["O", 0.5007, 0.4518, 0.498], ["Sc", 0.0867, 0.2906, 0.8759], ["O", 0.6253, 0.1369, 0.458], ["O", 0.1568, 0.0019, 0.6494], ["O", 0.6668, 0.864, 0.6676], ["O", 0.9973, 0.4908, 0.496], ["O", 0.1906, 0.7015, 0.899], ["O", 0.6752, 0.9055, 0.76], ["O", 0.7471, 0.5083, 0.5454], ["O", 0.6829, 0.3221, 0.7938], ["Sc", 0.777, 0.9794, 0.7119], ["O", 0.272, 0.2335, 0.5033], ["O", 0.1395, 0.4791, 0.8711], ["Sc", 0.3103, 0.381, 0.6024], ["O", 0.969, 0.0388, 0.7229], ["O", 0.3877, 0.8931, 0.6953], ["O", 0.6616, 0.3081, 0.6926], ["O", 0.9562, 0.2332, 0.551], ["Sc", 0.3832, 0.1437, 0.5558], ["O", 0.6231, 0.6336, 0.4661], ["Ta", 0.5858, 0.2458, 0.7467], ["O", 0.5601, 0.6353, 0.7146], ["Ta", 0.4593, 0.5637, 0.7643], ["O", 0.3594, 0.2077, 0.6665], ["O", 0.6268, 0.8416, 0.861], ["O", 0.0172, 0.1857, 0.8257], ["Ta", 0.5526, 0.5621, 0.6551], ["O", 0.3159, 0.5021, 0.7963], ["O", 0.4328, 0.1893, 0.7737], ["Sc", 0.6726, 0.6684, 0.5467], ["O", 0.2189, 0.2241, 0.5881], ["O", 0.1305, 0.1132, 0.9831], ["O", 0.9476, 0.9545, 0.4876], ["O", 0.3712, 0.3718, 0.9778], ["O", 0.3972, 0.5131, 0.8846], ["O", 0.7737, 0.1123, 0.6608], ["Sc", 0.4213, 0.3391, 0.9028], ["O", 0.5601, 0.5947, 0.8093], ["Sc", 0.0456, 0.8908, 0.6944], ["Ta", 0.2821, 0.8526, 0.7972], ["O", 0.279, 0.2494, 0.8712], ["O", 0.9663, 0.6262, 0.6541], ["O", 0.631, 0.3273, 0.8936], ["O", 0.7194, 0.5976, 0.6504], ["O", 0.9747, 0.2385, 0.6504], ["O", 0.0259, 0.7084, 0.9643], ["O", 0.0363, 0.769, 0.5588], ["O", 0.6245, 0.6155, 0.983], ["Sc", 0.0997, 0.5977, 0.5454], ["O", 0.0148, 0.0111, 0.5726], ["O", 0.7517, 0.1061, 0.8407], ["O", 0.7765, 0.4306, 0.9637], ["O", 0.5008, 0.2074, 0.9484], ["O", 0.3053, 0.5668, 0.7098], ["O", 0.3177, 0.7946, 0.4811], ["Sc", 0.3186, 0.8393, 0.9066], ["O", 0.8681, 0.4178, 0.6869], ["O", 0.5078, 0.091, 0.8619], ["O", 0.381, 0.738, 0.8489], ["O", 0.1966, 0.2211, 0.7224], ["O", 0.282, 0.9366, 0.9584], ["O", 0.2255, 0.0224, 0.7757], ["Sc", 0.392, 0.6579, 0.5817], ["Sc", 0.8881, 0.3958, 0.5365], ["Sc", 0.8444, 0.1473, 0.5975], ["O", 0.7576, 0.0039, 0.5703], ["Sc", 0.1092, 0.1441, 0.5392], ["O", 0.4543, 0.4182, 0.6534], ["Ta", 0.8313, 0.2322, 0.8096], ["Sc", 0.3723, 0.8843, 0.5311], ["O", 0.8685, 0.8769, 0.9852], ["Sc", 0.0771, 0.1391, 0.7629], ["Sc", 0.5555, 0.2086, 0.6393]]}, "structure_after_r2scan": {"lattice_angstrom": [[10.88, 0.0, 0.0], [0.0, 10.88, 0.0], [0.0, 0.0, 30.364]], "sites_fractional": [["Si", 0.012, 0.0169, 0.4453], ["Si", 0.2317, 0.2198, 0.4521], ["Si", 0.0364, 0.5332, 0.4459], ["Si", 0.2417, 0.7342, 0.442], ["Si", 0.5186, 0.0384, 0.4513], ["Si", 0.7299, 0.2444, 0.4496], ["Si", 0.5314, 0.5186, 0.4521], ["Si", 0.7342, 0.7359, 0.451], ["Si", 0.134, 0.375, 0.4066], ["Si", 0.3743, 0.1277, 0.4037], ["Si", 0.1263, 0.8783, 0.4021], ["Si", 0.3832, 0.6172, 0.404], ["Si", 0.629, 0.3822, 0.4031], ["Si", 0.8737, 0.1338, 0.4048], ["Si", 0.623, 0.8812, 0.4089], ["Si", 0.8784, 0.6308, 0.4052], ["Si", 0.0022, 0.2544, 0.3596], ["Si", 0.2528, 0.0011, 0.3578], ["Si", 0.0003, 0.7531, 0.358], ["Si", 0.2547, 0.4977, 0.3587], ["Si", 0.5005, 0.255, 0.359], ["Si", 0.75, 0.0018, 0.3604], ["Si", 0.5026, 0.7528, 0.3603], ["Si", 0.7555, 0.5032, 0.3585], ["Si", 0.125, 0.125, 0.3135], ["Si", 0.375, 0.375, 0.3135], ["Si", 0.125, 0.625, 0.3135], ["Si", 0.375, 0.875, 0.3135], ["Si", 0.625, 0.125, 0.3135], ["Si", 0.875, 0.375, 0.3135], ["Si", 0.625, 0.625, 0.3135], ["Si", 0.875, 0.875, 0.3135], ["Si", 0.0, 0.0, 0.2687], ["Si", 0.25, 0.25, 0.2687], ["Si", 0.0, 0.5, 0.2687], ["Si", 0.25, 0.75, 0.2687], ["Si", 0.5, 0.0, 0.2687], ["Si", 0.75, 0.25, 0.2687], ["Si", 0.5, 0.5, 0.2687], ["Si", 0.75, 0.75, 0.2687], ["Si", 0.125, 0.375, 0.2239], ["Si", 0.375, 0.125, 0.2239], ["Si", 0.125, 0.875, 0.2239], ["Si", 0.375, 0.625, 0.2239], ["Si", 0.625, 0.375, 0.2239], ["Si", 0.875, 0.125, 0.2239], ["Si", 0.625, 0.875, 0.2239], ["Si", 0.875, 0.625, 0.2239], ["Si", 0.0, 0.25, 0.1792], ["Si", 0.25, 0.0, 0.1792], ["Si", 0.0, 0.75, 0.1792], ["Si", 0.25, 0.5, 0.1792], ["Si", 0.5, 0.25, 0.1792], ["Si", 0.75, 0.0, 0.1792], ["Si", 0.5, 0.75, 0.1792], ["Si", 0.75, 0.5, 0.1792], ["Si", 0.125, 0.125, 0.1344], ["Si", 0.375, 0.375, 0.1344], ["Si", 0.125, 0.625, 0.1344], ["Si", 0.375, 0.875, 0.1344], ["Si", 0.625, 0.125, 0.1344], ["Si", 0.875, 0.375, 0.1344], ["Si", 0.625, 0.625, 0.1344], ["Si", 0.875, 0.875, 0.1344], ["Si", 0.996, 0.0073, 0.0894], ["Si", 0.2512, 0.2452, 0.0907], ["Si", 0.0011, 0.4975, 0.0884], ["Si", 0.2506, 0.7481, 0.0883], ["Si", 0.5023, 0.9965, 0.0874], ["Si", 0.752, 0.2484, 0.0874], ["Si", 0.496, 0.5019, 0.0894], ["Si", 0.7438, 0.7528, 0.089], ["Si", 0.1236, 0.361, 0.0449], ["Si", 0.3702, 0.1183, 0.0445], ["Si", 0.119, 0.8756, 0.0477], ["Si", 0.3769, 0.6267, 0.0403], ["Si", 0.6135, 0.3679, 0.0457], ["Si", 0.8795, 0.1314, 0.0386], ["Si", 0.6213, 0.8724, 0.0385], ["Si", 0.8673, 0.6219, 0.0463], ["Si", 0.0365, 0.2258, 0.9896], ["Si", 0.229, 0.0065, 0.0014], ["Si", 0.9671, 0.7767, 0.0067], ["Si", 0.2713, 0.4656, 0.0054], ["Si", 0.4713, 0.2605, 0.9992], ["Si", 0.7697, 0.9847, 0.9972], ["Si", 0.5215, 0.7217, 0.9902], ["Si", 0.7212, 0.5112, 0.0049], ["O", 0.8732, 0.3443, 0.8578], ["Sc", 0.0159, 0.4481, 0.6444], ["O", 0.4881, 0.3961, 0.7408], ["O", 0.5275, 0.7915, 0.5587], ["O", 0.1903, 0.8178, 0.7373], ["O", 0.4505, 0.9402, 0.7925], ["O", 0.9337, 0.5314, 0.9086], ["Sc", 0.3739, 0.0784, 0.7204], ["Ta", 0.8537, 0.2578, 0.6981], ["O", 0.026, 0.276, 0.9388], ["Sc", 0.6311, 0.9159, 0.6028], ["O", 0.4767, 0.7532, 0.9397], ["Sc", 0.6424, 0.1408, 0.9057], ["O", 0.5101, 0.0573, 0.6003], ["Ta", 0.8493, 0.7344, 0.6509], ["O", 0.2767, 0.7877, 0.5767], ["Ta", 0.0849, 0.5902, 0.9255], ["O", 0.4015, 0.7334, 0.7595], ["Sc", 0.1701, 0.1863, 0.6523], ["Sc", 0.6188, 0.3786, 0.5473], ["Ta", 0.7765, 0.4377, 0.902], ["O", 0.1962, 0.3925, 0.6529], ["O", 0.1388, 0.6382, 0.465], ["Sc", 0.624, 0.9643, 0.8207], ["O", 0.1856, 0.7674, 0.6527], ["Sc", 0.5595, 0.6836, 0.8731], ["O", 0.2718, 0.5331, 0.5666], ["O", 0.1142, 0.1225, 0.4642], ["O", 0.7562, 0.1455, 0.7505], ["O", 0.4383, 0.6847, 0.6467], ["O", 0.4672, 0.293, 0.577], ["O", 0.7565, 0.308, 0.497], ["Sc", 0.3207, 0.3702, 0.7021], ["O", 0.0115, 0.4817, 0.5802], ["O", 0.5528, 0.1118, 0.7049], ["O", 0.2743, 0.9448, 0.8545], ["Sc", 0.8911, 0.8841, 0.5445], ["O", 0.7089, 0.2702, 0.5946], ["Sc", 0.3619, 0.1039, 0.8318], ["O", 0.1906, 0.7141, 0.8136], ["O", 0.7759, 0.7673, 0.5898], ["O", 0.8838, 0.8097, 0.7068], ["O", 0.9416, 0.268, 0.7551], ["O", 0.9728, 0.8622, 0.633], ["O", 0.1864, 0.5021, 0.9627], ["O", 0.7, 0.5748, 0.888], ["O", 0.4598, 0.0277, 0.5013], ["O", 0.7223, 0.0464, 0.9522], ["Ta", 0.2753, 0.5898, 0.8487], ["Ta", 0.1375, 0.8882, 0.598], ["Sc", 0.5618, 0.8249, 0.723], ["O", 0.5542, 0.5515, 0.5892], ["O", 0.2486, 0.0023, 0.5563], ["O", 0.782, 0.7728, 0.5005], ["Ta", 0.3009, 0.7387, 0.6966], ["O", 0.5059, 0.4537, 0.4988], ["Sc", 0.0984, 0.2906, 0.8774], ["O", 0.6283, 0.1371, 0.4592], ["O", 0.1642, 0.001, 0.6499], ["O", 0.6761, 0.8636, 0.6675], ["O", 0.0015, 0.489, 0.4955], ["O", 0.1989, 0.7016, 0.8998], ["O", 0.6823, 0.9047, 0.7597], ["O", 0.7534, 0.5064, 0.5465], ["O", 0.6937, 0.3215, 0.7946], ["Sc", 0.7878, 0.9796, 0.7125], ["O", 0.2764, 0.233, 0.5031], ["O", 0.1475, 0.4805, 0.8721], ["Sc", 0.3153, 0.381, 0.5999], ["O", 0.9804, 0.0338, 0.7248], ["O", 0.4004, 0.8914, 0.6965], ["O", 0.6738, 0.3119, 0.6938], ["O", 0.9625, 0.2326, 0.5521], ["Sc", 0.3873, 0.142, 0.5549], ["O", 0.6268, 0.6343, 0.4669], ["Ta", 0.5964, 0.2459, 0.7476], ["O", 0.5698, 0.6286, 0.7153], ["Ta", 0.4662, 0.5607, 0.7652], ["O", 0.3654, 0.2039, 0.666], ["O", 0.6366, 0.8357, 0.8607], ["O", 0.0283, 0.1876, 0.8266], ["Ta", 0.5618, 0.5578, 0.6552], ["O", 0.323, 0.5026, 0.7978], ["O", 0.4476, 0.1824, 0.7752], ["Sc", 0.6797, 0.6673, 0.5458], ["O", 0.225, 0.2224, 0.5875], ["O", 0.1333, 0.1119, 0.9843], ["O", 0.9558, 0.9612, 0.4893], ["O", 0.3745, 0.3727, 0.9802], ["O", 0.4054, 0.5158, 0.8859], ["O", 0.7877, 0.113, 0.6623], ["Sc", 0.4303, 0.342, 0.9045], ["O", 0.5656, 0.5905, 0.8105], ["Sc", 0.0545, 0.8865, 0.6949], ["Ta", 0.2921, 0.8536, 0.7981], ["O", 0.2897, 0.2505, 0.8726], ["O", 0.9749, 0.6254, 0.6536], ["O", 0.6335, 0.3285, 0.8942], ["O", 0.7275, 0.5971, 0.6508], ["O", 0.9842, 0.2408, 0.6508], ["O", 0.0318, 0.7115, 0.9643], ["O", 0.0456, 0.7688, 0.5587], ["O", 0.6268, 0.6137, 0.9839], ["Sc", 0.1066, 0.597, 0.5437], ["O", 0.0215, 0.0108, 0.5738], ["O", 0.7617, 0.105, 0.8421], ["O", 0.7768, 0.4271, 0.9647], ["O", 0.5059, 0.2097, 0.9502], ["O", 0.3142, 0.5653, 0.7104], ["O", 0.3188, 0.7904, 0.4823], ["Sc", 0.3256, 0.8406, 0.908], ["O", 0.8823, 0.4202, 0.6885], ["O", 0.5165, 0.0845, 0.8641], ["O", 0.3886, 0.7396, 0.8502], ["O", 0.2065, 0.221, 0.7223], ["O", 0.2862, 0.9372, 0.9595], ["O", 0.2378, 0.0238, 0.7762], ["Sc", 0.4013, 0.6586, 0.5819], ["Sc", 0.8948, 0.3949, 0.5362], ["Sc", 0.8511, 0.1468, 0.5981], ["O", 0.7657, 0.0022, 0.5717], ["Sc", 0.1126, 0.1409, 0.538], ["O", 0.4633, 0.4126, 0.6529], ["Ta", 0.841, 0.2302, 0.8109], ["Sc", 0.3775, 0.8825, 0.5307], ["O", 0.8719, 0.8769, 0.986], ["Sc", 0.0883, 0.1391, 0.7634], ["Sc", 0.5586, 0.2101, 0.6388]]}, "definitions": "The barrier for holes is the channel's valence edge less the insulator's, and that for electrons is the insulator's conduction edge less the channel's. By our own rule, the glass's valence edge passes over one filled level for every 20 anions, which in oxides usually puts it 0.2 to 0.7 eV under the highest, and with nitrogen can put it further. Its conduction edge passes over up to as many empty levels that are spread over fewer than ten atoms.", "run_times": ["r²SCAN and HSE06 on the channel's crystal in our DFT code (8 atoms): 26 s on 16 vCPUs (Intel Xeon).", "melt, quench and vibrations of the glass with PET-MAD, 6 runs (101 atoms): 3,150 to 4,320 s each on 4 vCPUs (AMD EPYC).", "r²SCAN relaxation of the glass in our DFT code, 6 runs (101 atoms): 267 to 1,305 s each on 16 vCPUs (AMD EPYC, Intel Xeon).", "levels of the glass in our DFT code, once with HSE06 and twice with dielectric-dependent PBE0, 6 runs (101 atoms): 251 to 356 s each on 16 vCPUs (AMD EPYC).", "melt and quench of the insulator on the channel with PET-MAD, 10 runs (216 atoms): 497 to 1,253 s each on 16 vCPUs (AMD EPYC, Intel Xeon).", "r²SCAN relaxation of the stack in our DFT code, 10 runs (216 atoms): 117 to 337 s each on 16 vCPUs (AMD EPYC, Intel Xeon)."]}